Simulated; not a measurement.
{"material": "HfO2 with Sr on 3.12% of the cation sites and Mo on 3.12% of the cation sites, stress-free", "wanted": "its permittivity, stiffness and piezoelectric constants", "series": ["Fluorite oxides with 1 Sr on cation sites and 1 Mo on cation sites, in a cell of 32 formula units, stress-free: the host changes", "HfO2 with 1 X on cation sites and 1 Mo on cation sites, in a cell of 32 formula units, stress-free: the element X changes", "HfO2 with n Sr on cation sites and n Mo on cation sites, in a cell of 32 formula units, stress-free: the number n changes"], "method": "Plane-wave PAW DFT in our DFT code, at 0 K, in a neutral periodic cell of 32 formula units, Hf30SrMoO64, with a smooth cutoff centred at 570 eV (510 in HSE06). Structures were searched with the learned potential PET-MAD, and relaxed on the forces of r²SCAN+rVV10. The cations are in one fixed quasi-random arrangement. The search for the tetragonal phase leans against forms in which Hf and Zr lose their eighth bond, so such a form can lie lower. The cell's edges are relaxed and its angles held, but for the monoclinic one. Values in r²SCAN, PBEsol, LDA and HSE06 are each relaxed again in that functional, on its own lattice. Gaps are between the last filled and the first empty level on four k-points that include Γ, after a search for lower electronic states. Optical permittivities and Born charges are by perturbation theory, on k-points that our DFT code refines. The ions' harmonic response, the stiffness and the Berry phases are by finite differences on the k-point (¼, ¼, ¼), and in HSE06 on those four points.", "definitions": "Permittivities are relative and at fixed strain, stiffnesses are at fixed field, and piezoelectric constants are the proper ones. All are those of one domain, with no part from moving walls, hopping defects or a change of phase. Axes 1, 2 and 3 are x, y and z, which lie along or near each cell's a, b and c. In the polar phase a is the long axis, and c points along the polarisation as counted from the fluorite structure. The tetragonal phase has a cell like the fluorite's, and its fourfold axis is that of its largest shift, which is usually a. d33f is along c, with the plane across it clamped. A mean is a third of the trace. The effective polar frequency is that at which one vibration with all the Born charges' strength would give the ions' part of the permittivity. The shifts are means along axis 3, for a field or a strain along it, and linearity is tested only there. Coordinations are Hoppe's effective ones.", "known_errors": ["Mean errors of r²SCAN+rVV10 against measurements at room temperature, with marks that were set beforehand: monoclinic and polar fluorites' static permittivity, 17% on 4 values (mark 25%); bulk yttria-stabilised zirconia's static permittivity, 21% on 4 values (mark 20%) and 44% on 1 change with doping, which misses; doped tetragonal and cubic films' static permittivity, 41% on 6 values (mark 25%), which misses; yttria-stabilised zirconia's optical permittivity, 9% on 1 value (mark 10%).", "For HfO2 and its alloys alone, the sizes were off by these amounts: static permittivity −31 to +145% (8 values).", "For ZrO2 and its alloys alone, the sizes were off by these amounts: static permittivity −11 to +27% (6 values); optical permittivity +9% (1 value).", "Laboratories differ by up to about half on these permittivities. Stiffnesses, piezoelectric constants, strained films and uncompensated vacancies weren't checked against measurements.", "Against denser k-meshes, in one or two doped cells, the semilocal permittivities, stiffnesses and e33 moved by 0.2% at most, and the shears' e by under 2%, but the one k-point splits tetragonal HfO2's two equal principal values by up to 6%.", "In 16 polar cells VASP, along our DFT code's patterns of shifts, differed on average by 2.9% in the ions' part of ε33, 3.7% in e33 and 0.6% in C33.", "In 3 doped hafnias, the standard deviation between two or three quasi-random arrangements was 0 to 2% in the monoclinic phase's mean static permittivity, 1 to 5% in the polar one's, 18 to 39% in the tetragonal one's and 7 to 43% in e33.", "In 5 doped zirconias, the standard deviation between two or three quasi-random arrangements was 0 to 1% in the monoclinic phase's mean static permittivity, 1 to 10% in the polar one's, 2 to 7% in the tetragonal one's and 3 to 32% in e33."], "doubts": ["Some of these results are doubtful; see the notes after them."], "phases": {"polar orthorhombic (Pca2₁)": {"mean_static_permittivity": {"r²SCAN+rVV10": 22.6, "r²SCAN": 23.7, "PBEsol": 24.1, "LDA": 22.5, "HSE06": 23.3}, "static_permittivity_11_22_33": {"r²SCAN+rVV10": [20.1, 24.3, 23.5], "r²SCAN": [20.5, 25.6, 24.9], "PBEsol": [21.5, 26.4, 24.5], "LDA": [20.4, 24.7, 22.5], "HSE06": [19.6, 25.0, 25.3]}, "mean_optical_permittivity": {"r²SCAN+rVV10": 4.85, "r²SCAN": 4.81, "PBEsol": 5.27, "LDA": 5.31, "HSE06": 4.47}, "e33_C_per_m2": {"r²SCAN+rVV10": -1.54, "r²SCAN": -1.53, "PBEsol": -1.46, "LDA": -1.54, "HSE06": -1.75}, "e31_C_per_m2": {"r²SCAN+rVV10": -2.2, "r²SCAN": -2.77, "PBEsol": -2.14, "LDA": -1.63, "HSE06": -3.25}, "e32_C_per_m2": {"r²SCAN+rVV10": -1.62, "r²SCAN": -1.74, "PBEsol": -1.56, "LDA": -1.42, "HSE06": -1.88}, "e15_C_per_m2": {"r²SCAN+rVV10": -0.29, "r²SCAN": -0.4, "PBEsol": -0.28, "LDA": -0.17, "HSE06": -0.49}, "e24_C_per_m2": {"r²SCAN+rVV10": 0.69, "r²SCAN": 0.68, "PBEsol": 0.74, "LDA": 0.76, "HSE06": 0.55}, "d33_pm_per_V": {"r²SCAN+rVV10": -2.2, "r²SCAN": -1.7, "PBEsol": -2.0, "LDA": -2.7, "HSE06": -2.2}, "d31_pm_per_V": {"r²SCAN+rVV10": -4.9, "r²SCAN": -7.9, "PBEsol": -5.0, "LDA": -2.6, "HSE06": -11.1}, "d32_pm_per_V": {"r²SCAN+rVV10": -1.7, "r²SCAN": -1.6, "PBEsol": -1.7, "LDA": -1.6, "HSE06": -1.3}, "d15_pm_per_V": {"r²SCAN+rVV10": -3.2, "r²SCAN": -4.9, "PBEsol": -3.3, "LDA": -1.8, "HSE06": -6.6}, "d24_pm_per_V": {"r²SCAN+rVV10": 7.6, "r²SCAN": 7.6, "PBEsol": 8.7, "LDA": 8.4, "HSE06": 6.1}, "d33f_pm_per_V": {"r²SCAN+rVV10": -4.09, "r²SCAN": -4.06, "PBEsol": -4.03, "LDA": -4.12, "HSE06": -4.65}, "C11_C22_C33_GPa": {"r²SCAN+rVV10": [357, 394, 379], "r²SCAN": [311, 388, 380], "PBEsol": [341, 376, 363], "LDA": [394, 399, 377], "HSE06": [273, 387, 379]}, "C23_C13_C12_GPa": {"r²SCAN+rVV10": [129, 104, 138], "r²SCAN": [125, 88, 118], "PBEsol": [126, 104, 134], "LDA": [137, 125, 160], "HSE06": [119, 69, 102]}, "C44_C55_C66_GPa": {"r²SCAN+rVV10": [92, 90, 131], "r²SCAN": [90, 81, 124], "PBEsol": [85, 83, 123], "LDA": [91, 94, 135], "HSE06": [91, 74, 121]}, "Hill_bulk_and_shear_moduli_GPa": {"r²SCAN+rVV10": [207, 111], "r²SCAN": [192, 107], "PBEsol": [200, 104], "LDA": [223, 112], "HSE06": [176, 104]}, "gap_eV": {"r²SCAN+rVV10": 2.01, "r²SCAN": 2.06, "PBEsol": 1.75, "LDA": 1.72, "HSE06": 3.29}, "lattice_constants_A": {"r²SCAN+rVV10": [5.246, 5.032, 5.061], "r²SCAN": [5.266, 5.045, 5.077], "PBEsol": [5.242, 5.032, 5.059], "LDA": [5.193, 4.991, 5.014], "HSE06": [5.27, 5.048, 5.08]}, "what_explains_them_in_r²SCAN+rVV10": {"volume_per_cation_site_A3": 33.4, "density_g_per_cm3": 10.195, "by_element": {"Sr": {"coordination": 6.8, "bond_A": 2.376, "bader_charge_e": 1.59, "mean_born_charge_e": 2.66, "shift_against_O_pm_per_MV_per_cm": 0.83, "shift_against_O_pm_per_percent_of_strain": -2.19}, "Hf": {"coordination": 6.7, "bond_A": 2.129, "bader_charge_e": 2.73, "mean_born_charge_e": 5.23, "shift_against_O_pm_per_MV_per_cm": 0.76, "shift_against_O_pm_per_percent_of_strain": -1.08}, "Mo": {"coordination": 6.0, "bond_A": 1.964, "bader_charge_e": 2.85, "mean_born_charge_e": 6.3, "shift_against_O_pm_per_MV_per_cm": 0.77, "shift_against_O_pm_per_percent_of_strain": -1.25}, "O": {"coordination": 3.3, "bond_A": 2.121, "bader_charge_e": -1.35, "mean_born_charge_e": -2.59}}, "largest_shear_stress_that_the_held_shape_leaves_GPa": 0.4, "anions'_mean_polar_shift_A": 0.283, "effective_polar_frequency_per_cm": 298, "ions'_part_of_the_permittivity_33": {"linear": 18.7, "between fields of ±1 MV/cm": 18.7}, "with_the_ions_clamped": {"e33_C_per_m2": 0.62, "C33_GPa": 446}, "ions'_part_of_e33_C_per_m2": {"linear": -2.16, "between strains of ±0.5%": -2.16}}}, "tetragonal (P4₂/nmc)": {"mean_static_permittivity": {"r²SCAN+rVV10": 43.8, "PBEsol": 42.2, "LDA": 47.5}, "static_permittivity's_principal_values": {"r²SCAN+rVV10": [19.3, 44.4, 67.9], "PBEsol": [20.7, 44.7, 61.1], "LDA": [21.3, 47.1, 74.1]}, "mean_optical_permittivity": {"r²SCAN+rVV10": 4.78, "PBEsol": 5.19, "LDA": 5.26}, "gap_eV": {"r²SCAN+rVV10": 2.61, "PBEsol": 2.32, "LDA": 2.3}, "lattice_constants_A": {"r²SCAN+rVV10": [5.205, 5.076, 5.068], "PBEsol": [5.198, 5.076, 5.067], "LDA": [5.116, 5.035, 5.018]}, "share_of_Hf_and_Zr_with_eight_bonds_of_those_that_vacancies_allow": {"r²SCAN+rVV10": 0.6, "PBEsol": 0.57, "LDA": 0.93}, "no_value": {"r²SCAN+rVV10": "It's unstable against some strain, so nothing that rests on its stiffness is given.", "r²SCAN": "It relaxed to a structure nearer to the polar phase. It ended 0.11 Å rms from the pure polar phase, with 0 atoms over 0.7 Å from its sites, and 5% of the way to the Pbcn phase.", "HSE06": "It relaxed to a structure nearer to the polar phase. It ended 0.12 Å rms from the pure polar phase, with 0 atoms over 0.7 Å from its sites, and 9% of the way to the Pbcn phase."}, "what_explains_them_in_r²SCAN+rVV10": {"volume_per_cation_site_A3": 33.48, "density_g_per_cm3": 10.172, "by_element": {"Sr": {"coordination": 7.8, "bond_A": 2.428, "bader_charge_e": 1.59, "mean_born_charge_e": 2.58, "shift_against_O_pm_per_MV_per_cm": 5.45}, "Hf": {"coordination": 6.5, "bond_A": 2.131, "bader_charge_e": 2.74, "mean_born_charge_e": 5.26, "shift_against_O_pm_per_MV_per_cm": 3.91}, "Mo": {"coordination": 4.0, "bond_A": 1.799, "bader_charge_e": 2.81, "mean_born_charge_e": 5.66, "shift_against_O_pm_per_MV_per_cm": 2.54}, "O": {"coordination": 3.2, "bond_A": 2.116, "bader_charge_e": -1.35, "mean_born_charge_e": -2.6}}, "largest_shear_stress_that_the_held_shape_leaves_GPa": 0.6, "anions'_mean_tetragonal_shift_along_a_b_c_A": [0.28, 0.07, 0.01], "effective_polar_frequency_per_cm": 200, "ions'_part_of_the_permittivity_33": {"linear": 62.6, "between fields of ±1 MV/cm": 90.8}}}, "monoclinic (P2₁/c)": {"mean_static_permittivity": {"r²SCAN+rVV10": 18.4, "r²SCAN": 18.8, "PBEsol": 19.4, "LDA": 18.5, "HSE06": 18.2}, "static_permittivity's_principal_values": {"r²SCAN+rVV10": [14.8, 19.3, 20.9], "r²SCAN": [15.2, 19.7, 21.5], "PBEsol": [15.7, 20.2, 22.2], "LDA": [14.9, 19.3, 21.2], "HSE06": [14.9, 18.9, 20.8]}, "mean_optical_permittivity": {"r²SCAN+rVV10": 4.72, "r²SCAN": 4.67, "PBEsol": 5.11, "LDA": 5.15, "HSE06": 4.33}, "Hill_bulk_and_shear_moduli_GPa": {"r²SCAN+rVV10": [174, 99]}, "gap_eV": {"r²SCAN+rVV10": 1.9, "r²SCAN": 1.9, "PBEsol": 1.65, "LDA": 1.64, "HSE06": 3.04}, "lattice_constants_A": {"r²SCAN+rVV10": [5.254, 5.101, 5.199], "r²SCAN": [5.298, 5.127, 5.196], "PBEsol": [5.27, 5.11, 5.19], "LDA": [5.209, 5.06, 5.155], "HSE06": [5.315, 5.142, 5.185]}, "what_explains_them_in_r²SCAN+rVV10": {"angles_deg": [90.0, 90.0, 99.1], "volume_per_cation_site_A3": 34.4, "density_g_per_cm3": 9.9, "by_element": {"Sr": {"coordination": 6.7, "bond_A": 2.363, "bader_charge_e": 1.58, "mean_born_charge_e": 2.63, "shift_against_O_pm_per_MV_per_cm": 0.43}, "Hf": {"coordination": 6.7, "bond_A": 2.126, "bader_charge_e": 2.72, "mean_born_charge_e": 5.17, "shift_against_O_pm_per_MV_per_cm": 0.53}, "Mo": {"coordination": 6.0, "bond_A": 1.963, "bader_charge_e": 2.84, "mean_born_charge_e": 6.34, "shift_against_O_pm_per_MV_per_cm": 0.56}, "O": {"coordination": 3.3, "bond_A": 2.121, "bader_charge_e": -1.34, "mean_born_charge_e": -2.56}}, "largest_shear_stress_that_the_held_shape_leaves_GPa": 0.7, "effective_polar_frequency_per_cm": 336, "ions'_part_of_the_permittivity_33": {"linear": 14.5, "between fields of ±1 MV/cm": 14.5}}}}, "changes": {"from": "HfO2, stress-free", "the polar phase's mean static permittivity": {"r²SCAN+rVV10": 1.7, "r²SCAN": 2.1, "PBEsol": 1.8, "LDA": 1.4, "HSE06": 2.5, "methods_agree_on_the_sign": "yes"}, "the polar phase's e33, in C/m²": {"r²SCAN+rVV10": -0.14, "r²SCAN": -0.26, "PBEsol": -0.12, "LDA": -0.07, "HSE06": -0.45, "methods_agree_on_the_sign": "yes"}, "the polar phase's d33 with its plane clamped, in pm/V": {"r²SCAN+rVV10": -0.67, "r²SCAN": -0.96, "PBEsol": -0.61, "LDA": -0.48, "HSE06": -1.54, "methods_agree_on_the_sign": "yes"}, "the tetragonal phase's mean static permittivity": {"r²SCAN+rVV10": -35.8, "PBEsol": -43.2, "LDA": -8.7, "methods_agree_on_the_sign": "yes"}, "the monoclinic phase's mean static permittivity": {"r²SCAN+rVV10": 1.1, "r²SCAN": 1.2, "PBEsol": 1.2, "LDA": 1.0, "HSE06": 1.2, "methods_agree_on_the_sign": "yes"}}, "r²SCAN+rVV10_structure_of_the_polar_phase": {"cell_A": [[10.492, 0.0, 0.0], [0.0, 10.065, 0.0], [0.0, 0.0, 10.122]], "fractional_positions": {"Sr": "0.9902 0.9956 0.9985", "Hf": "0.9819 0.9911 0.5004; 0.0171 0.7577 0.7482; 0.0145 0.7604 0.2491; 0.9857 0.4912 0.0007; 0.9847 0.4904 0.4996; 0.0201 0.2547 0.7447; 0.0174 0.2601 0.2517; 0.7660 0.9869 0.7486; 0.7659 0.9929 0.2525; 0.7377 0.7625 0.0086; 0.7335 0.7589 0.4990; 0.7662 0.4923 0.2482; 0.7285 0.2561 0.0041; 0.7347 0.2566 0.4977; 0.4843 0.9907 0.9992; 0.4831 0.9942 0.4997; 0.5104 0.7601 0.7459; 0.5159 0.7610 0.2492; 0.4828 0.4926 0.0017; 0.4826 0.4955 0.4978; 0.5165 0.2557 0.7527; 0.5138 0.2601 0.2518; 0.2649 0.9881 0.7513; 0.2658 0.9910 0.2489; 0.2344 0.7569 0.9982; 0.2310 0.7591 0.4972; 0.2680 0.4883 0.7493; 0.2653 0.4933 0.2514; 0.2327 0.2609 0.0037; 0.2361 0.2574 0.4983", "Mo": "0.7683 0.4876 0.7520", "O": "0.8600 0.8371 0.8653; 0.8820 0.8522 0.6227; 0.8672 0.8565 0.3785; 0.8683 0.8424 0.1359; 0.9286 0.5765 0.8053; 0.8112 0.5842 0.5806; 0.9310 0.5914 0.3239; 0.8151 0.5861 0.0649; 0.8548 0.3604 0.8684; 0.8840 0.3565 0.6263; 0.8644 0.3578 0.3755; 0.8831 0.3572 0.1231; 0.9251 0.0929 0.7915; 0.8095 0.0844 0.5601; 0.9336 0.0912 0.3200; 0.8020 0.0976 0.0828; 0.6170 0.8811 0.8745; 0.6314 0.8937 0.6241; 0.6158 0.8935 0.3765; 0.6295 0.8996 0.1258; 0.6890 0.6354 0.8068; 0.5655 0.6614 0.5681; 0.6837 0.6601 0.3199; 0.5696 0.6597 0.0688; 0.6197 0.3988 0.8720; 0.6463 0.3984 0.6332; 0.6154 0.3961 0.3790; 0.6301 0.3954 0.1270; 0.6788 0.1541 0.8256; 0.5654 0.1647 0.5714; 0.6790 0.1619 0.3219; 0.5572 0.1660 0.0676; 0.3697 0.8528 0.8741; 0.3821 0.8552 0.6242; 0.3657 0.8563 0.3749; 0.3876 0.8558 0.1235; 0.4360 0.5911 0.8208; 0.3158 0.5918 0.5709; 0.4331 0.5923 0.3207; 0.3194 0.5910 0.0712; 0.3692 0.3552 0.8745; 0.3904 0.3575 0.6242; 0.3662 0.3574 0.3751; 0.3803 0.3562 0.1263; 0.4332 0.0871 0.8174; 0.3161 0.0897 0.5704; 0.4338 0.0906 0.3213; 0.3148 0.0866 0.0673; 0.1297 0.8803 0.8634; 0.1309 0.8943 0.6217; 0.1144 0.8960 0.3752; 0.1456 0.8786 0.1337; 0.1777 0.6467 0.8217; 0.0640 0.6592 0.5684; 0.1808 0.6588 0.3220; 0.0602 0.6630 0.0638; 0.1138 0.3893 0.8757; 0.1373 0.3936 0.6246; 0.1168 0.3954 0.3769; 0.1323 0.4115 0.1262; 0.1809 0.1550 0.8236; 0.0662 0.1632 0.5649; 0.1858 0.1607 0.3219; 0.0756 0.1825 0.0821"}}, "notes_on_the_results": {"doubts": ["In r²SCAN+rVV10 and PBEsol the tetragonal cell has distorted with the cell's own period, and only 57 to 60% of the Hf and Zr that could have eight bonds keep them. That can halve its permittivity. The other methods are in a less distorted form.", "In r²SCAN+rVV10 the tetragonal cell would deform if it were wholly free, so its permittivity is only that of a held cell. The other methods weren't tested for that.", "The tetragonal phase's ions don't respond linearly to fields of ±1 MV/cm in r²SCAN+rVV10, so its linear values may hold only for much smaller ones."]}, "run_times": ["one phase's search with PET-MAD, and its r²SCAN+rVV10 relaxations in our DFT code, 6 runs (96 atoms): 227 to 1,479 s each on 8 vCPUs (AMD EPYC, Intel Xeon).", "r²SCAN+rVV10 relaxations and responses to fields and strains, for 3 phases, in our DFT code (96 atoms): 7,693 s on 16 vCPUs (Intel Xeon).", "the phases relaxed again in r²SCAN, in our DFT code, with steps from PET-MAD (96 atoms): 1,056 s on 8 vCPUs (Intel Xeon).", "r²SCAN relaxations and responses to fields and strains, for 2 phases, in our DFT code (96 atoms): 2,490 s on 16 vCPUs (Intel Xeon).", "the phases relaxed again in PBEsol, in our DFT code, with steps from PET-MAD (96 atoms): 280 s on 8 vCPUs (Intel Xeon).", "PBEsol relaxations and responses to fields and strains, for 3 phases, in our DFT code (96 atoms): 2,015 s on 16 vCPUs (AMD EPYC).", "the phases relaxed again in LDA, in our DFT code, with steps from PET-MAD (96 atoms): 423 s on 8 vCPUs (Intel Xeon).", "LDA relaxations and responses to fields and strains, for 3 phases, in our DFT code (96 atoms): 1,701 s on 16 vCPUs (AMD EPYC).", "HSE06 relaxations and responses to fields and strains, for 3 phases, in our DFT code (96 atoms): 547 s on one H100."]}